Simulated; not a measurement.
{"subject": "Segregation of Ru in place of Sc to the Σ11 (113)[1-10] symmetric tilt boundary of Al3Sc (L12)", "series": ["Guests in place of Sc at the Σ11 (113)[1-10] symmetric tilt boundary of Al3Sc (L12), in which the guest changes", "Ru in place of Sc at the grain boundaries of Al3Sc (L12), in which the boundary changes"], "method": "Plane-wave PAW r²SCAN, at a cutoff of 450 eV, with no spin–orbit coupling, zero-point energy or entropy. The periodic cell has 176 sites and one guest for every 1.11 nm² of the boundary, 10.0 Å from its images. Its size is fixed, and its second boundary, whose atoms are held, is 13.8 Å away. The learned potential PET-MAD proposed forms at the boundary from 34 starts. r²SCAN relaxed 4 of those forms, mostly the likeliest to be lowest. The perfect crystal, in a cell of 108 sites, was searched likewise. Throughout, the perfect crystal included, the guest replaces one Sc atom. It may prefer another sort of site, which isn't compared here. A guest beside a vacancy wasn't tried, and a large one may lie lower there. Relaxations ran to 0.015 eV/Å, looser than the program's default, on 4 k-points with a Gaussian smearing of 0.25 eV. Each energy is a single point on 18 k-points, at a smearing of 0.15 eV, with a search for lower electronic states, extrapolated to no smearing. In those the program solves a few k-points and interpolates to the rest, which isn't its default, and the search's trials take a coarser mesh. The other cells' meshes are about as dense. The other methods are such single points on r²SCAN's lowest structures, scaled to their own volume of Al3Sc: PBEsol (360 eV, lengths × 0.9961) and RPBE (360 eV, lengths × 1.0128). Neighbours are an element's atoms up to 1.25 times as far as its nearest. A segregation energy is a form's energy less that of the guest's lowest form in the perfect crystal, so a negative one means that the boundary binds it. Whether the guest would dissolve or precipitate isn't tested.", "known_errors": "In our tests on 6 cases in conducting compounds, twice the area moved the lowest segregation energy by 0.03 eV on average (3% of the mean size, and at most 0.05 eV), and the change in the work of separation by 0.02 eV on average (2% of the mean size, and at most 0.03 eV). Harder searches on other potentials found a form over 0.05 eV lower, in the bulk or at the boundary, in 1 of 20 random cases, and on the faces in 1 of 20. The wider cells were of NiAl, RuAl and TiN, the searches were in those, ZrN and TaN, and neither had a silicide or an antisite.", "lab_check": "Too few measurements could be compared to pass or fail our segregation energies in conducting compounds. Against the only one, a loosely measured free energy in NiAl, r²SCAN bound the guest too strongly, by 438% of the measured size.", "clean_boundary": {"method": "r²SCAN", "crystal": "L12", "sigma": 11, "disorientation_deg": 50.48, "energy_J_m2": 0.538, "excess_volume_A": 0.29, "work_of_separation_J_m2": 2.57, "roomiest_hole_radius_A": 2.23, "roomiest_hole_radius_in_the_bulk_A": 2.04, "repeat_in_coincidence_cells": 1, "found_by": "A search of 1,468 trials on interatomic potentials, ranked by the learned PET-MAD, varied the grains' slide, the boundary's number of atoms and its repeat, at the crystal's composition. r²SCAN relaxed the lowest candidates, and this is the lowest of those that ended soundly, or the simplest that ties with it."}, "in_the_perfect_crystal": [{"form": "in place of Sc", "r²SCAN": {"site_without_the_guest": {"neighbours": "12 Al at a mean 2.89 Å", "Voronoi_volume_A3": 17.1}, "guest_off_that_site_A": 0.52, "guest_to_neighbours_A": {"Al": [2.5, 2.5, 2.54, 2.75, 2.76, 2.81, 2.83, 2.87, 2.88]}, "guest_Voronoi_volume_A3": 15.7, "largest_move_of_the_host_A": 0.13, "guest_Bader_charge_e": -2.85}}], "at_the_boundary": [{"form": "in place of Sc, 1.5 Å from the plane", "such_places_per_nm2": 3.61, "r²SCAN": {"site_without_the_guest": {"neighbours": "10 Al at a mean 2.91 Å and 1 Sc at a mean 2.94 Å", "Voronoi_volume_A3": 18.3}, "guest_off_that_site_A": 0.41, "guest_to_neighbours_A": {"Al": [2.5, 2.5, 2.54, 2.73, 2.73, 2.74, 2.74, 3.03, 3.04], "Sc": [3.05, 3.72]}, "guest_Voronoi_volume_A3": 15.9, "largest_move_of_the_host_A": 0.28, "guest_Bader_charge_e": -3.12, "segregation_energy_eV": -1.17}}, {"form": "in place of Sc, 2.6 Å from the plane", "such_places_per_nm2": 3.61, "r²SCAN": {"site_without_the_guest": {"neighbours": "12 Al at a mean 2.90 Å", "Voronoi_volume_A3": 17.3}, "guest_off_that_site_A": 0.42, "guest_to_neighbours_A": {"Al": [2.52, 2.67, 2.67, 2.74, 2.75, 2.79, 2.81, 2.84, 2.85, 3.12, 3.14]}, "guest_Voronoi_volume_A3": 15.8, "largest_move_of_the_host_A": 0.14, "guest_Bader_charge_e": -2.62, "segregation_energy_eV": -0.17}}, {"form": "in place of Sc, 3.8 Å from the plane (the tightest site)", "such_places_per_nm2": 3.61, "r²SCAN": {"site_without_the_guest": {"neighbours": "12 Al at a mean 2.89 Å", "Voronoi_volume_A3": 17.1}, "guest_off_that_site_A": 0.5, "guest_to_neighbours_A": {"Al": [2.54, 2.54, 2.59, 2.6, 2.68, 2.82, 2.83, 2.98, 3.06, 3.06]}, "guest_Voronoi_volume_A3": 15.7, "largest_move_of_the_host_A": 0.11, "guest_Bader_charge_e": -3.04, "segregation_energy_eV": -0.1}}, {"form": "in place of Sc, 0.5 Å from the plane (the roomiest site)", "such_places_per_nm2": 1.81, "r²SCAN": {"site_without_the_guest": {"neighbours": "12 Al at a mean 2.95 Å", "Voronoi_volume_A3": 18.6}, "guest_off_that_site_A": 0.74, "guest_to_neighbours_A": {"Al": [2.48, 2.48, 2.59, 2.6, 2.79, 2.79, 2.82, 2.82, 3.05]}, "guest_Voronoi_volume_A3": 16.3, "largest_move_of_the_host_A": 0.21, "guest_Bader_charge_e": -3.22, "segregation_energy_eV": 0.29}}], "lowest_form": {"segregation_energy_eV": {"r²SCAN": -1.17, "PBEsol": -1.07, "RPBE": -1.0}, "agreement": "The methods agree on the sign. In r²SCAN, PBEsol and RPBE the boundary binds the guest. They span 0.17 eV, or 15% of the largest."}, "cohesion": {"method": "The cell is parted at the weakest cut that was found for the clean boundary (others may be as weak) by 13 Å of vacuum, with a dipole correction, and relaxed. The change in the work of separation is the guest's energy on the faces less that in its lowest form at the boundary (Rice and Wang's measure), so a positive one strengthens it and a negative one embrittles it. This is ideal brittle parting, with no plasticity, and it matters only as far as the guest gathers there. r²SCAN relaxed 3 of the potential's forms on the faces.", "lab_check": "Too few measurements could be compared to pass or fail our changes to cohesion in conducting compounds. r²SCAN had the right sign for 0 of 2 guests that mechanical tests find to strengthen NiAl's boundaries, or for 2 of 2 with the guest left where the cut finds it. No other compound was checked.", "with_the_guest_in_its_lowest_form_on_or_just_under_either_face": {"form": "in place of Sc, 0.7 Å beneath the outermost plane of a face that ends in Al and Sc, though open to the vacuum", "r²SCAN": {"site_without_the_guest": {"neighbours": "7 Al at a mean 2.88 Å"}, "guest_off_that_site_A": 0.69, "guest_to_neighbours_A": {"Al": [2.42, 2.42, 2.55, 2.57, 2.61, 2.77, 2.78]}, "largest_move_of_the_host_A": 0.23, "guest_Bader_charge_e": -3.46, "change_in_work_function_eV": 0.24, "segregation_energy_eV": -1.13}, "change_in_work_of_separation_eV_per_guest": {"r²SCAN": 0.04, "PBEsol": -0.04, "RPBE": 0.01}, "at_this_coverage": {"r²SCAN": {"J_m2": 0.01, "percent_of_the_clean_work": 0.2}}, "agreement": "In r²SCAN, PBEsol and RPBE the value is within 0.05 eV of zero."}, "with_the_guest_left_where_that_cut_finds_it": "the same form"}, "structure": {"about": "The lowest form at the boundary, relaxed in r²SCAN, in Å, from the guest outwards. The boundary is normal to z.", "cell": [[11.559, 0.0, 0.0], [-2.89, 9.584, 0.0], [0.0, 0.0, 27.679]], "atoms": "Ru 0.00 0.00 0.00; Al 1.45 -0.29 -2.02; Al -1.45 -0.29 -2.02; Al 0.00 -2.44 -0.71; Al -1.38 2.28 -0.61; Al 1.37 2.28 -0.61; Al -2.68 0.16 0.55; Al 2.68 0.17 0.55; Al 1.45 -1.99 1.76; Al -1.45 -2.00 1.77; Sc 0.00 0.26 3.04; Al 0.00 2.99 1.85; Sc 0.00 1.91 -3.19; Sc -2.90 -2.44 -0.78; Sc 2.91 -2.44 -0.78; Al 2.92 0.24 3.24; Al -2.92 0.24 3.25; Sc -2.91 2.81 1.86; Sc 2.91 2.82 1.86; Al 0.00 -0.71 -4.46; Al -1.44 -2.90 -3.22; Al 1.45 -2.90 -3.22; Al 2.88 1.89 -3.18; Al -2.88 1.89 -3.19; Al -4.30 -0.26 -1.98; Al 4.31 -0.26 -1.98; Al -1.43 -4.57 0.48; Al 1.45 -4.57 0.49; Al 0.00 4.48 -1.92; Al 0.00 -2.39 4.30; Al -4.27 2.35 -0.69; Al 4.28 2.36 -0.68; Al 4.28 -1.93 1.83; Al -4.28 -1.94 1.83; Al 1.44 2.42 4.35; Al -1.44 2.42 4.35; Sc 2.89 -0.71 -4.45; Sc -2.89 -0.71 -4.46; Sc 2.87 4.50 -1.97; Sc -2.87 4.51 -1.97; Al 1.45 -4.53 3.19; Al -1.47 -4.56 3.19; Sc -5.78 0.19 0.39; Sc 2.88 -2.36 4.44; Sc -2.88 -2.37 4.43; Al 1.42 -0.21 5.62; Al -1.42 -0.21 5.62; Al 1.44 1.48 -5.69; Al -1.44 1.48 -5.69; Al -4.34 -2.90 -3.22; Al 4.35 -2.90 -3.22; Al -1.44 4.07 -4.45; Al 1.44 4.07 -4.45; Al 4.32 -4.58 0.49; Al 5.78 -2.46 -0.72; Al -4.33 -4.58 0.48; Sc 0.00 -3.32 -5.68; Al -4.33 2.43 4.39; Al 4.34 2.43 4.39; Sc -5.78 0.21 3.32; Al -5.78 2.88 1.83; Sc -5.78 1.91 -3.15; Al 4.32 -4.50 3.18; Al -4.31 -4.53 3.19; Sc 0.00 1.97 6.86; Al -4.33 -0.23 5.69; Al 4.33 -0.22 5.69; Al -1.45 -1.14 -6.92; Al 1.45 -1.14 -6.92; Al -2.89 -3.32 -5.68; Al 2.89 -3.32 -5.68; Al 0.00 4.58 5.63; Al -4.34 1.48 -5.68; Al 4.34 1.48 -5.68; Al 5.78 -0.70 -4.45; Al -4.33 4.08 -4.44; Al 4.34 4.08 -4.44; Al 1.44 -2.83 6.88; Al -1.44 -2.83 6.88; Al -5.78 4.52 -1.95; Al 5.78 -2.43 4.41; Al -2.88 1.95 6.86; Al 2.89 1.95 6.87; Sc 2.89 4.56 5.65; Sc -2.88 4.59 5.64; Sc 0.00 3.65 -6.95; Al 0.00 -0.65 8.11; Al -4.33 -1.13 -6.92; Al 4.33 -1.13 -6.92; Al 0.00 1.04 -8.19; Al -2.89 3.65 -6.94; Al 2.89 3.66 -6.94; Al -4.33 -2.84 6.89; Al 4.34 -2.84 6.89; Sc -2.88 -0.66 8.12; Sc 2.88 -0.66 8.12; Sc -2.89 1.04 -8.16; Sc 2.89 1.04 -8.16; Sc 5.78 -3.32 -5.68; Al -1.44 -3.75 -8.14; Al 1.45 -3.75 -8.14; Sc -5.78 1.95 6.87; Al -1.44 4.13 8.12; Al 1.44 4.12 8.13; Al -5.78 4.58 5.65; Sc 0.00 -1.59 -9.38; Al -1.44 1.52 9.35; Al 1.44 1.51 9.36; Sc -5.78 3.65 -6.95; Sc 0.00 -3.28 9.35; Al -4.34 -3.75 -8.14; Al 4.34 -3.75 -8.14; Al -2.89 -1.54 -9.44; Al 2.89 -1.54 -9.44; Al 5.78 -0.66 8.15; Al -5.78 1.04 -8.18; Al -1.45 3.19 -9.44; Al 1.46 3.19 -9.44; Al -4.33 4.13 8.12; Al 4.34 4.12 8.13; Al -2.89 -3.29 9.35; Al 2.89 -3.29 9.35; Al -4.33 1.52 9.36; Al 4.34 1.51 9.36; Al -1.44 -1.11 10.59; Al 1.45 -1.11 10.60; Al -1.43 0.58 -10.65; Al 1.44 0.58 -10.65; Al -4.33 3.19 -9.44; Al 4.33 3.19 -9.44; Sc 5.78 -1.59 -9.38; Sc 0.00 3.68 10.62; Al 0.00 -4.18 -10.62; Sc 5.78 -3.29 9.36; Al -4.33 -1.11 10.60; Al 4.33 -1.11 10.60; Al -4.34 0.58 -10.65; Al 4.35 0.58 -10.65; Al -2.89 3.69 10.61; Al 2.89 3.68 10.62; Sc -2.89 -4.18 -10.53; Sc 2.89 -4.18 -10.53; Al 0.00 1.06 11.86; Sc -2.89 1.06 11.83; Sc 2.89 1.06 11.84; Al -1.41 -2.02 -12.00; Al 1.41 -2.02 -12.00; Al 0.00 2.71 -12.00; Al -1.44 -3.72 11.81; Al 1.44 -3.73 11.81; Sc -5.78 3.68 10.63; Sc -2.89 2.84 -12.00; Sc 2.89 2.84 -12.00; Al 5.78 -4.18 -10.62; Al -4.37 -2.02 -12.00; Al 4.37 -2.02 -12.00; Al -4.33 -3.73 11.82; Al 4.34 -3.73 11.82; Sc 0.00 -1.58 13.05; Al -5.78 1.06 11.86; Al -1.43 0.58 -13.36; Al 1.44 0.58 -13.36; Al 2.89 -1.53 13.11; Al -2.89 -1.53 13.11; Al -1.45 3.20 13.12; Al 1.45 3.20 13.12; Al -5.78 2.71 -12.00; Al 0.00 -4.18 -13.39; Al -4.34 0.58 -13.36; Al 4.35 0.58 -13.36; Al -4.32 3.20 13.12; Al 4.33 3.20 13.12; Sc 5.78 -1.58 13.06; Sc -2.89 -4.18 -13.47; Sc 2.89 -4.18 -13.47; Al 5.78 -4.18 -13.39"}, "run_times": ["relaxations with the learned potential PET-MAD, which propose the guest's sites, 3 runs (108 to 176 atoms): 72 to 200 s each on 16 vCPUs (AMD EPYC, Intel Xeon).", "r²SCAN relaxation, 13 runs (108 to 176 atoms): 72 to 1,370 s each on 8 vCPUs (AMD EPYC, Intel Xeon).", "r²SCAN single point, with a search for lower electronic states, in the DFT code, 2 runs (108 atoms): 221 to 295 s each on 8 vCPUs (AMD EPYC).", "PBEsol stresses of the perfect crystal, for its lattice, in the DFT code (4 atoms): 5 s on 16 vCPUs (AMD EPYC).", "PBEsol single point, with a search for lower electronic states, in the DFT code, 2 runs (108 atoms): 75 to 80 s each on 8 vCPUs (AMD EPYC, Intel Xeon).", "RPBE stresses of the perfect crystal, for its lattice, in the DFT code (4 atoms): 5 s on 16 vCPUs (AMD EPYC).", "RPBE single point, with a search for lower electronic states, in the DFT code, 2 runs (108 atoms): 100 to 262 s each on 8 vCPUs (AMD EPYC, Intel Xeon).", "r²SCAN single point, with a search for lower electronic states, in the DFT code, 5 runs (176 atoms): 831 to 4,033 s each on 16 vCPUs (AMD EPYC, Intel Xeon).", "PBEsol single point, with a search for lower electronic states, in the DFT code, 2 runs (176 atoms): 375 to 708 s each on 16 vCPUs (AMD EPYC, Intel Xeon).", "RPBE single point, with a search for lower electronic states, in the DFT code, 2 runs (176 atoms): 517 to 538 s each on 16 vCPUs (Intel Xeon).", "r²SCAN single point, with a search for lower electronic states, in the DFT code, in which at least one calculation stopped for want of memory: 125 s on 16 vCPUs (AMD EPYC).", "r²SCAN single point, with a search for lower electronic states, in the DFT code, 2 runs (176 atoms): 58 to 66 s each on one H100.", "PBEsol single point, with a search for lower electronic states, in the DFT code, 2 runs (176 atoms): 34 to 41 s each on one H100.", "RPBE single point, with a search for lower electronic states, in the DFT code, 2 runs (176 atoms): 28 to 31 s each on one H100."]}